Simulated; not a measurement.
{"formula": "Ca3TaO6", "space_group": "C2/m", "property": "phonon spectrum", "method": {"name": "harmonic phonons by finite displacements in r²SCAN", "program": "Our DFT code for the forces and phonopy 4.13 for the interpolation, with our own scripts for the force constants and sums", "known_error": "In our tests of r²SCAN, 11 of 136 crystals with a measured structure had an imaginary mode, and in 7 crystals whose lowest mode was at 20i to 73i cm⁻¹, VASP's lay within 9 cm⁻¹ of it."}, "notes": ["The force constants are from frozen waves at 6 distinct wavevectors, on a superlattice that is at least 11 Å across.", "The electrons are smeared by 0.15 eV, which weakens any anomaly that comes from the Fermi surface.", "The zone's boundary is listed only where a wave doubles the cell.", "The k-points can move a metal's low modes far: in our tests a denser mesh raised one by half in one metal, and made a large imaginary one real in another.", "The spectrum is that of this magnetic state, and weak moments that the real metal lacks could hide an instability.", "The dispersion's lines are in the reciprocal axes of the conventional cell, and run from Γ up to the wave that doubles the primitive cell. A point with * is interpolated, which is least sure for the lowest branches, and can make a real mode imaginary.", "A negative frequency is an imaginary one.", "Wavevectors q are in the reciprocal axes of the conventional cell.", "The values leave out spin–orbit coupling.", "The remaining notes are on the crystal's structure and ground state.", "r²SCAN can give a metal moments that are too large, or that the real one lacks, and can choose the wrong order."], "caution": "Some of these results are doubtful; see the notes after them.", "structure": {"cell": {"a": 9.939, "b": 5.806, "c": 5.674, "beta": 123.5}, "sites": [["Ca", "2a", 0, 0, 0], ["Ca", "4i", 0.2475, 0, 0.7039], ["Ta", "2d", 0, 0.5, 0.5], ["O", "4i", 0.2776, 0, 0.1375], ["O", "8j", 0.0756, 0.2638, 0.3489]], "relaxed_in": "r²SCAN", "starting_structure": "a calculated one from the Alexandria database"}, "values": {"has_imaginary_modes": true, "most_imaginary_frequency_cm-1": -226, "most_imaginary_at": "Γ", "highest_frequency_cm-1": 760, "optical_frequencies_at_gamma_cm-1": [-226, -22, 81, 183, 187, 190, 193, 212, 221, 222, 227, 242, 286, 298, 305, 315, 321, 332, 392, 415, 427, 466, 493, 518, 562, 580, 760], "frequencies_at_zone_boundary_cm-1": {"q = (1/2, 1/2, 0)": [-181, -69, 55, 99, 116, 124, 169, 172, 183, 194, 206, 226, 229, 242, 266, 279, 293, 302, 314, 332, 363, 370, 406, 424, 455, 504, 540, 584, 599, 724], "q = (1/2, 1/2, 1/2)": [-180, 29, 91, 106, 114, 126, 147, 150, 156, 174, 189, 192, 241, 252, 266, 283, 291, 311, 333, 348, 370, 377, 395, 430, 456, 509, 538, 541, 635, 726], "q = (1, 0, 1/2)": [-147, -48, 84, 97, 100, 109, 110, 150, 178, 203, 204, 205, 249, 253, 266, 268, 278, 318, 322, 322, 350, 364, 395, 443, 488, 500, 517, 581, 607, 732], "q = (1, 0, 0)": [-145, -93, 71, 87, 108, 131, 146, 164, 175, 196, 197, 204, 243, 246, 273, 291, 304, 306, 313, 328, 336, 344, 410, 443, 470, 520, 554, 570, 578, 730], "q = (0, 0, 1/2)": [-131, -15, 40, 82, 107, 115, 146, 149, 188, 192, 209, 213, 223, 240, 252, 268, 281, 292, 310, 327, 364, 382, 403, 441, 447, 516, 527, 582, 606, 728]}, "dispersion_cm-1": {"(ζ, 0, 0)": {"ζ = 0": [-226, -22, 0, 0, 0, 81, 183, 187, 190, 193, 212, 221, 222, 227, 242, 286, 298, 305, 315, 321, 332, 392, 415, 427, 466, 493, 518, 562, 580, 760], "ζ = 1/2*": [-173, -69, 61, 76, 91, 103, 154, 157, 191, 200, 209, 214, 217, 239, 276, 285, 292, 300, 306, 313, 340, 374, 413, 447, 458, 519, 526, 567, 579, 744], "ζ = 1": [-145, -93, 71, 87, 108, 131, 146, 164, 175, 196, 197, 204, 243, 246, 273, 291, 304, 306, 313, 328, 336, 344, 410, 443, 470, 520, 554, 570, 578, 730]}, "(0, ζ, 0)": {"ζ = 0": [-226, -22, 0, 0, 0, 81, 183, 187, 190, 193, 212, 221, 222, 227, 242, 286, 298, 305, 315, 321, 332, 392, 415, 427, 466, 493, 518, 562, 580, 760], "ζ = 1/2*": [-201, 54, 87, 93, 94, 119, 150, 156, 185, 197, 210, 220, 237, 261, 266, 288, 288, 299, 319, 322, 356, 389, 401, 425, 450, 505, 538, 584, 600, 726], "ζ = 1": [-145, -93, 71, 87, 108, 131, 146, 164, 175, 196, 197, 204, 243, 246, 273, 291, 304, 306, 313, 328, 336, 344, 410, 443, 470, 520, 554, 570, 578, 730]}, "(0, 0, ζ)": {"ζ = 0": [-226, -22, 0, 0, 0, 81, 183, 187, 190, 193, 212, 221, 222, 227, 242, 286, 298, 305, 315, 321, 332, 392, 415, 427, 466, 493, 518, 562, 580, 760], "ζ = 1/4*": [-182, -46, 54, 63, 89, 112, 161, 179, 181, 185, 199, 209, 227, 232, 250, 275, 278, 294, 312, 335, 351, 387, 413, 434, 453, 514, 517, 581, 584, 745], "ζ = 1/2": [-131, -15, 40, 82, 107, 115, 146, 149, 188, 192, 209, 213, 223, 240, 252, 268, 281, 292, 310, 327, 364, 382, 403, 441, 447, 516, 527, 582, 606, 728]}}, "density_of_states": {"bin_width_cm-1": 40, "percent_of_modes": [1, 4, 8, 7, 9, 9, 9, 11, 8, 4, 6, 4, 4, 5, 3, 2, 0, 0, 3], "percent_imaginary": 4.9}, "mean_frequency_cm-1": null, "zero_point_energy_meV_per_atom": null, "vibrational_entropy_J_per_K_mol_atoms": null, "isochoric_heat_capacity_J_per_K_mol_atoms": null}, "ground_state": {"method": "r²SCAN", "program": "our DFT code", "energy_above_hull_meV_per_atom": 123, "magnetic_order": "ferromagnetic"}, "notes_on_the_results": {"notes": ["The imaginary modes weren't calculated again with more k-points, although too few can make one where the bands are steep.", "There are imaginary modes at 6 of the 6 wavevectors that were calculated. The lowest calculated mode is 226i cm⁻¹ at Γ. It has 49% of its kinetic energy on Ta, 33% on O and 18% on Ca. O moves furthest. So in r²SCAN the crystal would distort at 0 K, but that functional can invent such a mode in a magnetic metal. In our test it gave a stable ferromagnet (hcp Co) a mode of about 250i cm⁻¹ in two codes, where PBEsol has a real one at 266 cm⁻¹.", "The sums over the modes don't count as values, since they need every mode to be real. With every imaginary mode, which is 4.9% of all, taken as a real one of the same size, the sums over the zone give a mean frequency of 297 cm⁻¹, a zero-point energy of 55.3 meV per atom, and at 298 K an entropy of 23.3 and a heat capacity of 20.5 J/(K·mol of atoms). The lowest gap in the spectrum runs from 636 to 722 cm⁻¹.", "It's calculated as a metal, without LO–TO splitting, so if the real crystal has a gap, the top of each band of modes may be too low.", "The forces are those of its calculated ferromagnetic order at 0 K.", "The remaining notes are on the crystal's structure and ground state.", "The crystal's carriers and moments are those of holes in its anions' p bands. A functional without exact exchange spreads such holes too far, and so can a hybrid on the same symmetric structure. A real crystal would probably trap them, on single anions or in bonds between two, and not be a magnetic metal."]}, "run_times": {"this_property": ["Our DFT code, r²SCAN single point, 87 runs (spin-polarised): from 17 s (10 atoms, 480 k-points) to 64 s (20 atoms, 240 k-points) on 16 vCPUs (AMD EPYC), summing to 67 min.", "phonopy, phonon spectrum and thermal properties from given force constants (10 atoms): 2 s on 4 vCPUs (AMD EPYC).", "phonopy, phonon density of states from given force constants (10 atoms): 2 s on 4 vCPUs (AMD EPYC).", "phonopy, phonon dispersion from given force constants (10 atoms): 2 s on 4 vCPUs (AMD EPYC).", "Together these used 18 vCPU-hours."]}}